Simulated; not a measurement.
{"formula": "Ta3S2", "space_group": "Aem2", "property": "dilute substitutional solute", "of": {"solute": "Cu"}, "method": {"name": "r²SCAN supercell, relaxed in a fixed cell and corrected for its strain", "program": "dft", "known_error": "In pure non-magnetic metals, plain r²SCAN missed 22 measured heats of solution by 0.13 eV on average and up to 0.5, 32 changes of volume by 0.6 Å³ and up to 3.8, with transition metals' the worst, and 18 bindings with a vacancy by 0.07 eV and up to 0.2, and all three heats at saturation were 0.3 to 0.7 eV too high; no compound was checked."}, "notes": ["One atom of Cu took the place of one of S or Ta in a supercell of 60 atoms that repeats every 9.4 Å, and the atoms were relaxed in the fixed cell. Each of six unlike sites was calculated.", "An element's sites are numbered in the order in which the structure lists them.", "The values leave out spin–orbit coupling."], "caution": "Some of these results are doubtful; see the notes after them.", "structure": {"cell": {"a": 7.497, "b": 17.327, "c": 5.645}, "sites": [["Ta", "4c", 0.0055, 0.25, 0], ["Ta", "4c", 0.3423, 0.25, 0.2669], ["Ta", "8d", 0.1045, 0.1082, 0.2517], ["Ta", "8d", 0.2802, 0.1669, 0.7445], ["S", "8d", 0.1717, 0.0412, 0.8773], ["S", "8d", 0.4155, 0.1172, 0.3749]], "relaxed_in": "r²SCAN", "starting_structure": "a measured one from the Crystallography Open Database"}, "values": {"replaces": "S", "site": ["S", "8d", 0.1717, 0.0412, 0.8773], "heat_of_solution_from_its_element_eV": 1.5, "chemical_potential_of_the_replaced_atom_for_that_heat_from_its_element_eV": -2.18, "heat_of_solution_at_saturation_eV": 1.5, "change_of_volume_Å3_per_solute_atom": -5.0}, "ground_state": {"method": "r²SCAN", "program": "dft", "energy_above_hull_meV_per_atom": 0, "magnetic_order": "none"}, "notes_on_the_results": {"notes": ["Its heat of solution on S1 is 1.50 eV, counted from fcc Cu (space group Fm-3m). That is for the growth of the host that favours the solute most, with a chemical potential, counted from the element at 0 K, of −2.18 eV for S, in equilibrium with solid Ta₆S from the Materials Project. The heat would be 1.58 eV on S2, 2.71 eV on Ta1, 2.72 eV on Ta2, 3.06 eV on Ta4 and 3.17 eV on Ta3, in the growth that favours each. So those differences needn't be site preferences. The Cu prefers the site of S1 to that of Ta1 by 1.41 eV where the host is grown poorest in S, and the site of S1 to that of Ta1 by 0.92 eV where it is poorest in Ta. None of the compounds of Cu that were calculated would form first in that growth, so the heat at saturation is the same. The higher the heat at saturation, the less dissolves.", "With the Cu on S1, relaxing moves the nearest atoms: 4 Ta by between 0.07 Å inwards and 0.09 Å outwards. The Cu ends 0.75 Å off the site, and as nearest neighbours has 3 S at 2.53 to 2.96 Å and 3 Ta at 2.64 to 2.78 Å. By the cell's stress and the host's bulk modulus, each atom of Cu would shrink the crystal by 5.0 Å³, or 27% of a mean atom's volume. The Cu has next to no moment.", "On S2 the Cu would change the volume by −4.6 Å³, ends 0.52 Å off the site, and has 4 Ta at 2.64 to 2.79 Å and 4 S at 2.88 to 3.09 Å. On Ta1 it would change the volume by −6.2 Å³, and has 12 Ta at 2.75 to 2.93 Å. On Ta2 it would change the volume by −0.3 Å³, ends 0.69 Å off the site, and has 2 S at 2.33 Å and 3 Ta at 2.72 to 2.78 Å. On Ta4 it would change the volume by −1.2 Å³, and has 3 S at 2.48 to 2.87 Å and 5 Ta at 2.72 to 2.96 Å.", "No site between the atoms was calculated. Each cell was relaxed again after the Cu had been pushed 0.3 Å off its place, so that no symmetry could hold it. That gained no more than 0.02 eV. A lower form may still have been missed. Zero-point motion and the entropy of vibrations are left out.", "Only the neutral solute was calculated. The host's bands only touch or overlap slightly, so the real crystal may have a gap, and a charged solute may then cost less.", "The remaining notes are on the crystal's structure and ground state.", "The ground state's bands, in r²SCAN, touch or overlap only slightly, and that functional can close a real gap."]}, "run_times": {"this_property": ["Choice of a supercell: 2 s on 16 vCPUs (AMD EPYC).", "r²SCAN single point, 15 runs: from 78 s (20 atoms, 432 k-points) to 4.7 min (60 atoms, 144 k-points) on 16 vCPUs (AMD EPYC), summing to 36 min.", "r²SCAN relaxation in a fixed cell, 18 runs (60 atoms, 18 k-points): from 49 s (5 steps) to 2.0 min (9 steps) on 16 vCPUs (AMD EPYC), summing to 24 min.", "Together these used 16 vCPU-hours.", "Its runs, timed or not, include those on the perfect crystal, but not any shared ones behind its elements' energies and its competing phases."]}}